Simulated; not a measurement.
{"formula": "VRhPd", "space_group": "Cmcm", "property": "orbital make-up of the electronic states", "method": {"name": "r²SCAN, with Löwdin's projections of the states", "program": "our DFT code", "known_error": "In our tests on 61 crystals, our DFT code and VASP agreed within 0.05 eV on a centre and 1 point on a share nine times in ten, but another choice of orbitals often changes a share by 10 to 60% of itself, and typically moves a centre by 0.1 eV, or by 0.3 for an early metal's d and 0.7 for a metal's p."}, "notes": ["Our DFT code projects the states on free atoms' orbitals, made orthogonal by Löwdin's method, and our own script averages over energy, so counts and shares are approximate.", "A shell's centre is the mean energy of the middle 80% of its filled states, over all its element's atoms, and its marks are the means around their 10% and 90% points. Its count includes its share of the bonds, so a formally empty shell has one too.", "Energies are from the Fermi level, and states are counted down to −12 eV, or −17 for V 3d. A shell may have gaps between its marks, so its centre is a mean and needn't be a level. Weight in a distant band can pull a mark far out, and the centre too.", "Densities of states are of both spins, and are converged to about 5%, except beside narrow peaks and in dips. Those at the Fermi level are averaged over about 0.1 eV, so beside a steep edge they take in its tail.", "The rest of the states lies in shells that aren't named, such as most elements' outer s, or in no orbital, as between the atoms. Most metals' empty p shells aren't projected on, so their neighbours' counts and shares take in part of that weight.", "The remaining notes are on the crystal's structure and ground state.", "r²SCAN can give a metal moments that are too large, or that the real one lacks, and can choose the wrong order."], "values": {"filled_shells": {"V 3d": {"electrons_per_atom": 3.8, "centre_eV": -2.03, "lower_mark_eV": -4.7, "upper_mark_eV": -0.3}, "Rh 4d": {"electrons_per_atom": 8.2, "centre_eV": -3.04, "lower_mark_eV": -5.0, "upper_mark_eV": -1.0}, "Pd 4d": {"electrons_per_atom": 9.2, "centre_eV": -3.42, "lower_mark_eV": -5.4, "upper_mark_eV": -1.2}}, "states_at_the_fermi_level_per_eV_per_atom": 0.68, "mean_states_per_eV_per_atom_in_ranges_from_the_fermi_level": {"−1.5 to 0 eV": 1.12, "−0.3 to 0 eV": 0.72, "0 to 0.3 eV": 0.69, "0 to 1.5 eV": 1.08}, "shares_at_the_fermi_level_percent": {"V 3d": 53, "Rh 4d": 21, "Pd 4d": 14, "the rest": 12}, "states_at_the_fermi_level_per_eV_per_atom_of_its_element": {"V 3d": 1.08, "Rh 4d": 0.43, "Pd 4d": 0.29}}, "structure": {"cell": {"a": 2.783, "b": 13.829, "c": 4.331}, "sites": [["V", "4c", 0, 0.1034, 0.25], ["Rh", "4c", 0, 0.443, 0.25], ["Pd", "4c", 0, 0.7715, 0.25]], "relaxed_in": "r²SCAN", "starting_structure": "a calculated one from the Alexandria database"}, "ground_state": {"method": "r²SCAN", "program": "our DFT code", "energy_above_hull_meV_per_atom": 34, "magnetic_order": "antiferromagnetic"}, "notes_on_the_results": {"notes": ["Within 1.5 eV of the Fermi level the density of states, per eV and atom and averaged over about 0.1 eV, is highest (1.59) at −0.85 eV. Within 1.5 eV of the Fermi level it is lowest (0.68) at +0.05 eV."]}, "run_times": {"this_property": ["Our DFT code, r²SCAN single point with density of states (12 atoms, 312 k-points, 1,725-point k-mesh for the density of states, spin-polarised): 49 s on 16 vCPUs (AMD EPYC)."]}}